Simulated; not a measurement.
{"formula": "Ti2AgGa3", "space_group": "Imm2", "property": "optical response and colour of a metal", "method": {"name": "r²SCAN", "program": "dft", "known_error": "In our tests on 21 metals, its reflectance near 633 nm missed the measured one by 4 percentage points in the median, but by 19 to 28 in copper, TiN and AuAl₂, and in an earlier test by 38 in VN."}, "notes": ["The spectrum is that of independent particles, without local fields or spin–orbit coupling. The free electrons' damping isn't calculated, but taken as 0.1 eV. The transitions between bands are smeared by 0.1 eV, and their lifetimes, which would smooth peaks and dips, are left out.", "A reflectance is a flat surface's at normal incidence, and the colour is that of its mirror reflection in daylight. They and ε are means over polarisations. The film is free-standing and has that mean ε, and the sunlight is AM1.5G. The sphere is far smaller than the wavelength, and a value for a range is a mean over photon energy. The dip is the lowest clear local minimum from 390 to 750 nm, and its place is only rough.", "The lowest plasmon is taken as the first energy at which ε₁ rises through zero with an ε₂ under 2, or under 5 if that zero is sharp. The strongest peak of energy loss can lie far higher. Over 8 eV ε₁ often grazes zero, so the plasmon can be many eV wide, and another zero could have counted. Its energy hasn't been tested against measurement."], "structure": {"cell": {"a": 4.319, "b": 5.907, "c": 7.475}, "sites": [["Ti", "4d", 0, 0.2464, 0], ["Ag", "2a", 0, 0, 0.3347], ["Ga", "2a", 0, 0, 0.6689], ["Ga", "2b", 0, 0.5, 0.3319], ["Ga", "2b", 0, 0.5, 0.6643]], "relaxed_in": "r²SCAN", "starting_structure": "a guess, made by putting other elements into a known structure and scaling its cell"}, "values": {"unscreened_plasma_energy_of_free_electrons_eV": 2.26, "least_unscreened_plasma_energy_over_polarisations_eV": 1.71, "polarisation_of_plasmon_and_onset": "along b", "lowest_plasmon_eV": 15.11, "interband_onset_eV": null, "reflectance_percent": {"450 nm": 45, "550 nm": 45, "633 nm": 47, "650 nm": 48}, "permittivity_at_633_nm": {"ε1": 5.2, "ε2": 17}, "dip_in_reflectance": {"wavelength_nm": 420, "reflectance_percent": 44}, "interband_ε2": {"0.5 eV": 53, "0.75 eV": 47, "1 eV": 35, "1.25 eV": 27, "1.5 eV": 21, "2 eV": 17, "3 eV": 16, "5 eV": 13}, "colour_CIELAB": {"L*": 73, "a*": 0, "b*": 1, "C*": 1}, "sunlight_absorbed_by_an_opaque_piece_percent": 48, "daylight_through_a_10_nm_film_percent": 27, "width_of_hyperbolic_range_eV": 0.0, "absorption_of_a_small_sphere_in_water_um2_per_um3": {"400 to 700 nm": 12, "700 to 1350 nm": 5.3}, "mean_interband_ε2_from_800_to_2500_nm": 36}, "ground_state": {"method": "r²SCAN", "program": "dft", "energy_above_hull_meV_per_atom": 124, "magnetic_order": "none"}, "notes_on_the_results": {"notes": ["The free electrons' plasma energy is 2.26 eV (1.7 along a, 3.0 along b and 1.8 along c). The plasmon is given for light polarised along b, where the crystal conducts best. That polarisation's ε₁ first rises through zero at 1.70 eV, but with an ε₂ of 19 that is too damped to count as a plasmon. The lowest zero that is sharp, or has little loss, is the plasmon at 15.11 eV.", "Up to 8 eV, the mean ε₂ of the transitions between bands has a local peak of 23 at 3.5 eV. For light polarised along b, the ε₂ of the transitions between bands is already over 1 at 0.3 eV, the lowest energy that is looked at, so no onset is given. A clear window, in which it stays under 1 just above the plasmon, is looked for only where the plasmon lies under 5 eV.", "The absorption of a small sphere of it in water has no strong, clear peak between 0.5 and 5 eV, but rises to 40 μm² per μm³ by 5 eV. The sphere's plasmon needs ε₁ near −3.5 and a small ε₂.", "From 0.3 eV, the lowest energy that is looked at, to 1.70 eV, ε₁ is negative for one polarisation and positive for another, and that is the widest of several such stretches. But to count as hyperbolic it has to be larger in size than ε₂ in both, and no such range is 0.05 eV wide. Within that stretch it comes nearest at 0.42 eV, where ε is 18 + 64i along a, −37 + 86i along b and 24 + 56i along c.", "The remaining notes are on the crystal's structure and ground state.", "The crystal's relaxation began in space group Cm with 6 atoms in the primitive cell, and ended within 0.03 Å of the higher symmetry of space group Imm2."]}, "run_times": {"this_property": ["r²SCAN single point with independent-particle optics (6 atoms, 600 k-points, 82 bands, k·p interpolation between the k-points): 93 s on 4 vCPUs (AMD EPYC)."]}}